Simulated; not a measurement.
{"formula": "Cs3MgH5", "space_group": "I4/mcm", "property": "spin–orbit splittings at the band edges", "method": {"name": "r²SCAN with spin–orbit coupling", "program": "dft", "known_error": "In our tests on 11 semiconductors with no atom heavier than tellurium, r²SCAN's split-off energies were typically 5% under the measured ones (in Carrier and Wei, arXiv:cond-mat/0403409), while its gaps are usually too narrow, and its spin splittings have had only one test against measurement (Sakano et al., arXiv:1205.3005)."}, "notes": ["The bands, and so the gap, were made self-consistent with spin–orbit coupling, with no atom moved.", "The crystal has an inversion, which with time reversal keeps every level twofold, so no band's spins are split.", "The remaining notes are on the crystal's structure and ground state.", "The gap in r²SCAN is typically 20 to 30% too narrow, by our tests."], "structure": {"cell": {"a": 8.327, "c": 12.77}, "sites": [["Cs", "4a", 0, 0, 0.25], ["Cs", "8h", 0.1792, 0.6792, 0], ["Mg", "4b", 0, 0.5, 0.25], ["H", "4c", 0, 0, 0], ["H", "16l", 0.1256, 0.6256, 0.3373]], "relaxed_in": "r²SCAN", "starting_structure": "a measured one, of the deuterated compound, from the Crystallography Open Database"}, "values": {"r²SCAN_gap_without_the_coupling_eV": 2.97, "r²SCAN_gap_with_the_coupling_eV": 2.97, "valence_top_at": "Γ", "conduction_bottom_at": "Γ", "valence_spin_splitting_meV": 0, "valence_spin_splitting_coefficient_α_eV_Å": 0, "conduction_spin_splitting_meV": 0, "conduction_spin_splitting_coefficient_α_eV_Å": 0}, "ground_state": {"method": "r²SCAN", "program": "dft", "energy_above_hull_meV_per_atom": 0, "magnetic_order": "none"}, "notes_on_the_results": {"notes": ["Without the coupling, neither edge is a threefold level that lies clear of the other bands, so no split-off energy is given."]}, "run_times": {"this_property": ["r²SCAN+SOC single point with band energies (18 atoms, 3×3×3 k-mesh, with a search for the band edges over many further k-points): 10 s on 16 vCPUs (AMD EPYC)."]}}